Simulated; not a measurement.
{"formula": "MnF2", "space_group": "P4_2/mnm", "property": "the electronic and static permittivities, Born charges and optical vibrations at Γ", "method": {"name": "the dielectric response, starting from the crystal as relaxed in PBE0", "program": "our DFT code", "run_in": "PBE0", "as_run": ["Our DFT code calculated the response to a field and the vibrations at Γ by perturbation theory in PBE0, for the relaxed crystal, in its magnetic order."], "by_quantity": ["birefringence: PBE0, of the electrons alone, at long wavelengths; in size", "refractive index: PBE0, of the electrons alone, at long wavelengths"], "in_general": "Perturbation theory gives the electronic permittivity and, except in most magnets, the Born charges. Where it can't take the ground state's functional, another stands in. Harmonic vibrations give the ions' part. Against measurements, r²SCAN's electronic permittivity was typically 5% off (HSE06's 2%), at worst 31% high or 66% low, and the top frequency 3%. Across 120 crystals, r²SCAN's static permittivity was typically 4% off below 20, and 21% above. Our DFT code gives the electrons' response and force constants. A repeat uses VASP. Our own scripts take slopes where runs give only forces or Berry phases, impose symmetry and sum rules, find the modes, and apply Gonze and Lee's formulas."}, "structure": {"cell": {"a": 4.899, "c": 3.31}, "sites": [["Mn", "2a", 0, 0, 0], ["F", "4f", 0.3046, 0.3046, 0]], "relaxed_in": "PBE0", "starting_structure": "a measured one from the Crystallography Open Database"}, "values": {"electronic_permittivity": 2.27, "static_permittivity": 7.5, "refractive_index": 1.507, "birefringence": 0.027, "lowest_optical_vibration_at_Γ_in_cm⁻¹": 67, "highest_vibration_at_Γ_without_the_longitudinal_shift_in_cm⁻¹": 472, "highest_vibration_at_Γ_with_the_longitudinal_shift_in_cm⁻¹": 486}, "notes_on_the_results": {"notes": ["Our DFT code calculated the response to a field and the vibrations at Γ by perturbation theory in PBE0, for the relaxed crystal, in its magnetic order.", "Electronic permittivity ε∞, with the ions held: 2.25 in the plane of a and b and 2.33 along c, with a mean of 2.27. Well below the gap and above the vibrations, the mean gives a refractive index of 1.507, and the birefringence is 0.027, with the higher index for a field along c.", "Born charges in e, as means over directions: Mn +2.35 (principal values +2.10, +2.43 and +2.52), F −1.17 (principal values −1.56, −1.26 and −0.71).", "Static permittivity, with the ions free and the cell held: 7.76 in the plane of a and b and 7.03 along c, with a mean of 7.52. Of the 5.25 that the ions add to the mean, 2.42 comes from the vibration at 159 cm⁻¹ (kinetic energy 73% F and 27% Mn), 1.57 from that at 272 cm⁻¹ (59% F and 41% Mn) and 1.16 from that at 344 cm⁻¹ (84% F and 16% Mn). The polar vibrations' mean frequency, weighted by what each adds and taken over inverse squares, is 202 cm⁻¹.", "Optical vibrations at Γ, without the longitudinal shift, in cm⁻¹: 67, 120, 159* (×2), 228, 228 (×2), 252* (×2), 272*, 313, 320, 344* (×2), 472. Those marked * are infrared-active. The lowest one's kinetic energy is 100% F, and the highest one's 100% F. With the field that a long polar wave brings, the highest frequency in any direction is 486 cm⁻¹, and that vibration's kinetic energy is 69% F and 31% Mn."]}, "run_times": {"this_calculation": ["Our DFT code, PBE0 DFPT Γ-point phonons with their ground state (6 atoms, 175 k-points, spin-polarised): 6.9 min on 32 vCPUs (AMD EPYC).", "Our DFT code, PBE0 single point (6 atoms, 45 k-points, spin-polarised): 14 s on 16 vCPUs (Intel Xeon).", "Our DFT code, PBE0 DFPT permittivity and Born charges with their ground state (6 atoms, 45 k-points, spin-polarised): 4.4 min on 16 vCPUs (Intel Xeon).", "Together these used 4.9 vCPU-hours."]}}